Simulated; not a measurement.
{"material": "amorphous SiO₂/largely crystalline HfO₂ with an oxide layer of Sn, at 10.9×10¹⁴ cations/cm²", "family": "thinner and thicker dipole layers between amorphous silica and largely crystalline hafnia", "design": {"dopant": "Sn", "codopant": null, "share": 50, "cations": 12}, "added_cations_1e14_per_cm2": {"Sn": 10.88}, "method": "Learned potentials made this structure. NEP89 quenched the two films, and PET-MAD relaxed them, and then, with every mass set to 25 u, melted the middle of the stack at 5000 K, held it at 3200 K for 4.5 ps, cooled it to 1400 K in 9 ps and then to 100 K, and relaxed it. r²SCAN at 500 eV (PAW, Γ point, dipole correction) then relaxed it for up to 12 steps, towards 0.12 eV/Å. Atoms tagged 0 stayed where the potentials put them, and those tagged 2 moved as one body. The undoped stacks' and crystalline oxides' values were calculated beforehand in the DFT code, with the same PAW files. A threshold shift is the vacuum step of a blank, which is the same stack with a layer of HfO₂, less this stack's. The blank's layer has as many cations as this one. What HSE06 adds to the blank is taken from a blank with eight. No cell was tested for whether bonds still join the silica to the hafnia.", "check_against_measurements": "At this dose the method failed its check. With La, Al and Y, mean shifts from the blank were 0.37 V off, where predicting no shift gives 0.29, though the three came out in the measured order. From the stack with no layer, which wasn't the check's zero, they were 0.20 V off. The measured values were interpolated or scaled from other doses, and the other elements and quantities are unchecked at this one. No measured shift was compared for Sn.", "limits": "There is no silicon channel, gate metal or fixed charge, and the layer was put at the interface by hand. The potentials have no explicit long-range electrostatics. PET-MAD's energies favour large dipoles more than r²SCAN's do, so it probably exaggerates differences between layers. The slab's free faces can set its gap. The melt's height is fixed by an assumed volume for each oxide, which the added thickness mostly repeats.", "note": "This is one small glass. Its step scatters from glass to glass by 0.6 to 1.2 V, depending on the layer, so only the mean of many is a prediction. A state's shares are as the DFT code divides it among the atoms, and another division would give other shares.", "zero_of_the_shifts": "The blank only adds HfO₂ to HfO₂, which should shift nothing, yet its vacuum step lies 0.41 ± 0.05 V from that of the stack with no layer, for an unknown cause. So the zero of these shifts is unsure by about that much, and those from the blank were mostly more negative than the measured ones.", "threshold_shift_of_all_cells_V": {"mean": 0.073, "standard_error": 0.07, "cells": 122, "mean_from_the_stack_with_no_layer": 0.473}, "r2SCAN": {"vacuum_step_hafnia_less_silica_eV": -1.396, "slab_gap_eV": 2.417, "highest_filled_state_shares": {"Si": 0.0, "O": 0.96, "Hf": 0.04, "Sn": 0.0}, "lowest_empty_state_shares": {"Si": 0.02, "O": 0.6, "Hf": 0.02, "Sn": 0.36}, "threshold_shift_V": -0.262, "largest_force_left_eV_per_angstrom": 0.073, "dopants": {"Sn": {"effective_coordination_number": 4.98, "oxygen_bond_angstrom": 2.029, "share_of_its_oxygens_on_Si": 0.22, "share_of_its_oxygens_on_Hf": 0.43}}, "Si_O_Si_bridges": 44, "oxygens_on_one_Si": 8, "O_O_bonds": 0}, "structure_from_the_learned_potentials": {"cell_angstrom": [10.5, 10.5, 30.0], "elements": "Si O Si Si Si O O O O Si O O Si O O O O O Si O O Si O O Si Si O Si O Si O O O O Si O O Si O Si O O O Si Si O Si Si Si O Si O O O Si O O O O O O O O Si O O O O O Si O O Hf O Hf O O O O O O Hf O O O Hf Hf O Hf O O Hf Hf Hf O O Hf O Hf O O Hf Hf Hf O Hf O O O Hf O O Hf Hf Hf O O O O O O Hf O O Hf O O O O O O O O O O Hf O O Hf Hf O O O O O O O Sn Sn Sn O O Sn Sn O Sn O O O O O O Sn Sn Sn O O O O O O O O O O Sn O O Sn Sn", "tags": "000010011100010000011100110110011101101110000110110000111001101111001000221212122212212122222111211121122122221122122121122111222221111112111111111111111111111111111111111111111111", "positions_angstrom": [[8.664, 9.329, 6.064], [10.185, 8.838, 6.003], [7.684, 6.596, 5.917], [7.259, 2.282, 8.342], [7.167, 8.111, 11.413], [2.057, 10.131, 5.984], [5.978, 1.662, 7.549], [4.128, 6.261, 12.398], [6.387, 6.709, 11.341], [2.721, 2.335, 8.977], [9.453, 3.037, 5.07], [3.985, 9.291, 7.46], [4.941, 5.082, 6.09], [10.1, 10.122, 9.529], [10.035, 4.465, 7.319], [1.264, 8.725, 8.048], [8.048, 9.364, 7.584], [1.68, 3.224, 8.116], [7.469, 8.053, 8.383], [3.7, 10.254, 12.021], [4.048, 7.412, 9.894], [2.213, 9.695, 11.932], [6.226, 5.941, 5.573], [8.746, 0.332, 5.453], [5.196, 4.229, 8.946], [4.832, 6.414, 10.942], [8.416, 2.32, 7.227], [9.197, 0.757, 10.286], [4.154, 3.032, 9.003], [5.539, 1.998, 6.003], [4.389, 0.881, 5.732], [1.395, 6.211, 11.74], [10.372, 7.482, 9.982], [7.907, 1.311, 9.484], [3.386, 0.126, 6.774], [2.208, 2.143, 10.534], [0.401, 4.947, 9.733], [2.026, 5.938, 5.937], [8.717, 0.124, 11.693], [5.081, 10.33, 11.183], [6.736, 3.694, 8.916], [6.88, 1.986, 5.08], [7.811, 8.13, 5.315], [4.512, 8.522, 8.761], [0.859, 4.606, 8.233], [10.168, 2.003, 10.638], [0.968, 1.873, 11.603], [1.22, 8.806, 6.427], [0.087, 6.103, 10.844], [4.911, 4.966, 10.32], [9.922, 4.499, 5.69], [8.8, 5.603, 5.294], [1.813, 5.718, 7.538], [5.887, 7.891, 8.242], [8.56, 9.845, 13.096], [0.703, 2.592, 13.06], [6.048, 9.199, 11.795], [4.932, 5.23, 7.693], [3.539, 5.602, 5.471], [1.891, 9.037, 10.499], [1.119, 0.339, 12.117], [0.9, 5.006, 5.174], [4.813, 9.884, 9.661], [0.608, 8.844, 9.516], [7.825, 8.297, 9.94], [7.434, 0.301, 13.855], [4.967, 3.49, 5.779], [1.839, 7.519, 5.684], [9.826, 9.737, 14.075], [8.409, 1.913, 5.656], [7.998, 6.759, 7.531], [3.024, 1.074, 8.017], [6.261, 5.341, 23.404], [7.372, 3.591, 23.114], [4.5, 0.001, 20.744], [10.094, 0.089, 22.916], [3.425, 1.786, 21.114], [7.703, 1.842, 24.928], [2.017, 8.647, 13.184], [4.894, 1.839, 24.88], [10.093, 3.584, 22.912], [3.596, 0.088, 24.503], [0.627, 8.896, 17.007], [2.124, 0.088, 23.111], [7.374, 0.093, 23.115], [10.098, 7.297, 20.713], [1.009, 1.838, 23.393], [8.648, 8.917, 21.279], [1.011, 8.838, 23.396], [2.452, 8.839, 24.926], [2.452, 1.841, 24.919], [8.849, 3.588, 24.501], [1.011, 5.337, 23.394], [2.015, 1.908, 19.644], [3.901, 6.291, 18.942], [8.746, 1.888, 21.089], [6.262, 8.843, 23.402], [3.413, 5.303, 21.102], [9.874, 3.713, 20.784], [8.822, 5.667, 20.621], [4.845, 0.091, 22.92], [4.684, 6.961, 20.756], [2.088, 5.252, 19.456], [8.848, 0.091, 24.503], [7.705, 5.34, 24.93], [1.994, 8.995, 18.97], [10.146, 1.839, 24.873], [4.895, 5.34, 24.879], [2.123, 7.088, 23.112], [6.258, 1.842, 23.403], [5.93, 3.629, 19.334], [9.162, 8.179, 18.969], [3.597, 7.088, 24.504], [3.594, 3.588, 24.503], [9.831, 0.141, 20.878], [10.092, 7.087, 22.912], [4.895, 8.838, 24.876], [5.956, 1.683, 21.109], [2.452, 5.338, 24.925], [1.19, 7.148, 19.384], [8.399, 0.205, 19.267], [8.851, 7.089, 24.504], [7.705, 8.845, 24.93], [0.738, 5.373, 21.218], [4.56, 3.575, 20.815], [8.472, 3.575, 19.348], [4.844, 7.089, 22.919], [10.147, 5.337, 24.869], [4.844, 3.589, 22.921], [2.124, 3.59, 23.108], [10.147, 8.834, 24.872], [6.412, 7.1, 19.57], [3.48, 8.652, 20.448], [0.764, 9.012, 21.191], [5.997, 5.261, 21.271], [7.346, 8.866, 19.753], [4.865, 3.301, 13.245], [7.373, 7.092, 23.12], [7.293, 1.992, 19.546], [4.05, 6.509, 16.931], [0.518, 0.137, 19.055], [0.759, 1.784, 21.239], [0.742, 3.593, 19.321], [3.119, 0.273, 19.116], [2.514, 4.767, 14.149], [5.748, 1.269, 11.413], [5.764, 10.191, 19.067], [6.473, 2.191, 12.989], [5.098, 9.479, 17.239], [6.823, 3.994, 16.361], [8.018, 3.195, 12.34], [3.26, 8.588, 17.427], [9.538, 9.87, 17.67], [0.501, 1.712, 14.916], [7.104, 2.193, 17.45], [4.726, 5.021, 14.148], [5.906, 8.907, 21.302], [1.176, 3.007, 16.195], [7.533, 5.375, 17.498], [5.653, 7.639, 16.988], [7.686, 9.605, 16.956], [4.918, 4.697, 16.2], [2.363, 6.641, 13.359], [7.228, 5.239, 19.461], [0.922, 8.963, 15.006], [9.271, 5.787, 11.75], [2.076, 5.583, 17.238], [1.766, 0.232, 15.081], [0.94, 6.952, 14.828], [3.221, 3.476, 19.241], [3.86, 6.805, 14.868], [9.777, 4.533, 14.83], [7.095, 2.58, 14.94], [6.874, 5.184, 14.425], [9.482, 0.956, 16.166], [8.554, 4.802, 13.306], [8.196, 8.301, 12.658], [5.38, 0.362, 15.944], [7.357, 0.812, 15.918], [1.11, 4.897, 15.624]]}, "structure_after_r2SCAN": {"cell_angstrom": [10.5, 10.5, 30.0], "elements": "Si O Si Si Si O O O O Si O O Si O O O O O Si O O Si O O Si Si O Si O Si O O O O Si O O Si O Si O O O Si Si O Si Si Si O Si O O O Si O O O O O O O O Si O O O O O Si O O Hf O Hf O O O O O O Hf O O O Hf Hf O Hf O O Hf Hf Hf O O Hf O Hf O O Hf Hf Hf O Hf O O O Hf O O Hf Hf Hf O O O O O O Hf O O Hf O O O O O O O O O O Hf O O Hf Hf O O O O O O O Sn Sn Sn O O Sn Sn O Sn O O O O O O Sn Sn Sn O O O O O O O O O O Sn O O Sn Sn", "tags": "000010011100010000011100110110011101101110000110110000111001101111001000221212122212212122222111211121122122221122122121122111222221111112111111111111111111111111111111111111111111", "positions_angstrom": [[8.664, 9.329, 6.064], [10.185, 8.838, 6.003], [7.684, 6.596, 5.917], [7.259, 2.282, 8.342], [7.132, 8.224, 11.42], [2.057, 10.131, 5.984], [5.978, 1.662, 7.549], [4.044, 6.254, 12.286], [6.326, 6.836, 11.37], [2.749, 2.358, 8.947], [9.453, 3.037, 5.07], [3.985, 9.291, 7.46], [4.941, 5.082, 6.09], [10.105, 10.2, 9.451], [10.035, 4.465, 7.319], [1.264, 8.725, 8.048], [8.048, 9.364, 7.584], [1.68, 3.224, 8.116], [7.469, 8.053, 8.383], [3.688, 10.432, 11.946], [4.002, 7.411, 9.853], [2.203, 9.881, 11.861], [6.226, 5.941, 5.573], [8.746, 0.332, 5.453], [5.231, 4.237, 8.931], [4.827, 6.444, 10.89], [8.416, 2.32, 7.227], [9.212, 0.816, 10.232], [4.179, 3.052, 8.998], [5.539, 1.998, 6.003], [4.389, 0.881, 5.732], [1.406, 6.36, 11.628], [10.337, 7.566, 9.918], [7.878, 1.306, 9.477], [3.386, 0.126, 6.774], [2.23, 2.216, 10.499], [0.398, 4.99, 9.721], [2.026, 5.938, 5.937], [8.79, 0.189, 11.649], [5.079, 10.44, 11.127], [6.766, 3.71, 8.886], [6.88, 1.986, 5.08], [7.811, 8.13, 5.315], [4.512, 8.522, 8.761], [0.859, 4.606, 8.233], [10.163, 2.094, 10.532], [0.951, 2.016, 11.51], [1.22, 8.806, 6.427], [0.081, 6.197, 10.77], [5.018, 4.992, 10.306], [9.922, 4.499, 5.69], [8.8, 5.603, 5.294], [1.813, 5.718, 7.538], [5.887, 7.891, 8.242], [8.535, 9.974, 13.067], [0.676, 2.832, 12.906], [6.044, 9.348, 11.8], [4.932, 5.23, 7.693], [3.539, 5.602, 5.471], [1.867, 9.165, 10.467], [1.094, 0.504, 12.086], [0.9, 5.006, 5.174], [4.817, 9.885, 9.646], [0.594, 8.92, 9.485], [7.797, 8.34, 9.943], [7.437, 0.536, 13.734], [4.967, 3.49, 5.779], [1.839, 7.519, 5.684], [9.746, 9.842, 14.102], [8.409, 1.913, 5.656], [7.998, 6.759, 7.531], [3.024, 1.074, 8.017], [6.348, 5.962, 23.06], [7.46, 4.212, 22.77], [4.557, 0.605, 20.41], [10.181, 0.71, 22.572], [3.503, 2.395, 20.754], [7.79, 2.463, 24.584], [2.026, 8.832, 13.107], [4.981, 2.46, 24.536], [10.18, 4.205, 22.568], [3.684, 0.709, 24.159], [0.666, 9.301, 16.83], [2.212, 0.709, 22.767], [7.461, 0.714, 22.77], [10.154, 7.892, 20.397], [1.096, 2.459, 23.049], [8.732, 9.534, 20.931], [1.098, 9.459, 23.052], [2.54, 9.46, 24.582], [2.539, 2.462, 24.575], [8.936, 4.21, 24.157], [1.098, 5.958, 23.05], [2.103, 2.527, 19.273], [3.99, 6.875, 18.656], [8.824, 2.508, 20.774], [6.349, 9.464, 23.058], [3.508, 5.912, 20.816], [9.96, 4.319, 20.45], [8.893, 6.273, 20.288], [4.932, 0.712, 22.576], [4.779, 7.572, 20.437], [2.162, 5.853, 19.196], [8.935, 0.712, 24.159], [7.792, 5.961, 24.586], [2.035, 9.573, 18.705], [10.234, 2.46, 24.528], [4.982, 5.961, 24.534], [2.21, 7.709, 22.768], [6.346, 2.463, 23.059], [6.024, 4.24, 18.997], [9.205, 8.7, 18.662], [3.684, 7.709, 24.16], [3.682, 4.209, 24.159], [9.905, 0.752, 20.551], [10.179, 7.708, 22.568], [4.982, 9.459, 24.532], [6.03, 2.291, 20.767], [2.539, 5.959, 24.58], [1.265, 7.725, 19.104], [8.461, 0.808, 18.962], [8.938, 7.71, 24.16], [7.792, 9.466, 24.585], [0.806, 5.966, 20.905], [4.647, 4.184, 20.478], [8.562, 4.192, 19.011], [4.931, 7.71, 22.575], [10.234, 5.958, 24.525], [4.931, 4.21, 22.576], [2.211, 4.211, 22.763], [10.234, 9.455, 24.528], [6.478, 7.71, 19.183], [3.563, 9.252, 20.14], [0.851, 9.634, 20.825], [6.094, 5.886, 20.917], [7.397, 9.479, 19.403], [4.859, 3.423, 13.204], [7.46, 7.713, 22.775], [7.393, 2.606, 19.259], [4.15, 6.962, 16.661], [0.557, 0.696, 18.708], [0.844, 2.398, 20.872], [0.814, 4.217, 18.982], [3.163, 0.854, 18.785], [2.481, 4.955, 14.102], [5.724, 1.399, 11.282], [5.777, 10.749, 18.719], [6.471, 2.362, 12.817], [5.069, 9.998, 16.93], [6.957, 4.463, 16.084], [7.93, 3.408, 12.044], [3.275, 9.087, 17.127], [9.599, 10.356, 17.407], [0.61, 2.082, 14.796], [7.204, 2.712, 17.172], [4.662, 5.182, 14.014], [5.996, 9.518, 20.955], [1.274, 3.312, 16.155], [7.62, 5.936, 17.142], [5.66, 8.189, 16.538], [7.713, 10.074, 16.79], [5.003, 5.072, 16.038], [2.313, 6.812, 13.255], [7.316, 5.858, 19.109], [0.956, 9.222, 14.868], [9.283, 5.935, 11.697], [2.148, 6.053, 17.024], [1.775, 0.525, 14.883], [0.882, 7.176, 14.708], [3.308, 4.094, 18.923], [3.831, 7.075, 14.634], [9.778, 4.663, 14.732], [7.289, 2.975, 14.66], [6.876, 5.488, 14.175], [9.537, 1.383, 15.936], [8.552, 4.879, 13.172], [8.155, 8.427, 12.661], [5.42, 0.916, 15.687], [7.415, 1.256, 15.723], [1.088, 5.207, 15.572]]}, "run_times": ["melt and quench of 2 cells with the learned potential PET-MAD, 64 runs (180 atoms): 2,368 to 6,278 s each on 4 vCPUs (AMD EPYC, Intel Xeon).", "r²SCAN relaxation, 126 runs (180 atoms): 95 to 953 s each on 16 vCPUs (AMD EPYC, Intel Xeon).", "HSE06 single point, 4 runs (180 atoms): 495 to 912 s each on 16 vCPUs (AMD EPYC, Intel Xeon)."]}